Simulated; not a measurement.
{"material": "amorphous SiO₂/largely crystalline HfO₂ with an oxide layer of Lu, at 3.6×10¹⁴ cations/cm²", "family": "thinner and thicker dipole layers between amorphous silica and largely crystalline hafnia", "design": {"dopant": "Lu", "codopant": null, "share": 50, "cations": 4}, "added_cations_1e14_per_cm2": {"Lu": 3.63}, "method": "Learned potentials made this structure. NEP89 quenched the two films, and PET-MAD relaxed them, and then, with every mass set to 25 u, melted the middle of the stack at 5000 K, held it at 3200 K for 4.5 ps, cooled it to 1400 K in 9 ps and then to 100 K, and relaxed it. r²SCAN at 500 eV (PAW, Γ point, dipole correction) then relaxed it for up to 12 steps, towards 0.12 eV/Å. Atoms tagged 0 stayed where the potentials put them, and those tagged 2 moved as one body. The undoped stacks' and crystalline oxides' values were calculated beforehand in the DFT code, with the same PAW files. A threshold shift is the vacuum step of a blank, which is the same stack with a layer of HfO₂, less this stack's. The blank's layer has as many cations as this one. What HSE06 adds to the blank is taken from a blank with eight. No cell was tested for whether bonds still join the silica to the hafnia.", "check_against_measurements": "At this dose the method failed its check. With La, Al and Y, mean shifts from the blank were 0.165 V off, where predicting no shift gives 0.166, though the three came out in the measured order. From the stack with no layer, which wasn't the check's zero, they were 0.05 V off. The measured values were interpolated or scaled from other doses, and the other elements and quantities are unchecked at this one. No measured shift was compared for Lu.", "limits": "There is no silicon channel, gate metal or fixed charge, and the layer was put at the interface by hand. The potentials have no explicit long-range electrostatics. PET-MAD's energies favour large dipoles more than r²SCAN's do, so it probably exaggerates differences between layers. The slab's free faces can set its gap. The melt's height is fixed by an assumed volume for each oxide, which the added thickness mostly repeats.", "note": "This is one small glass. Its step scatters from glass to glass by 0.6 to 1.2 V, depending on the layer, so only the mean of many is a prediction. A state's shares are as the DFT code divides it among the atoms, and another division would give other shares.", "zero_of_the_shifts": "The blank only adds HfO₂ to HfO₂, which should shift nothing, yet its vacuum step lies 0.21 ± 0.05 V from that of the stack with no layer, for an unknown cause. So the zero of these shifts is unsure by about that much, and those from the blank were mostly more negative than the measured ones. This layer's mean shift is negative from the blank and positive from the stack with no layer, so the calculation doesn't show which way it moves a threshold.", "threshold_shift_of_all_cells_V": {"mean": -0.047, "standard_error": 0.087, "cells": 128, "mean_from_the_stack_with_no_layer": 0.166}, "r2SCAN": {"vacuum_step_hafnia_less_silica_eV": -1.889, "slab_gap_eV": 4.194, "highest_filled_state_shares": {"Si": 0.03, "O": 0.8, "Hf": 0.0, "Lu": 0.17}, "lowest_empty_state_shares": {"Si": 0.0, "O": 0.39, "Hf": 0.6, "Lu": 0.01}, "threshold_shift_V": 0.197, "largest_force_left_eV_per_angstrom": 0.088, "dopants": {"Lu": {"effective_coordination_number": 4.68, "oxygen_bond_angstrom": 2.169, "share_of_its_oxygens_on_Si": 0.65, "share_of_its_oxygens_on_Hf": 0.59}}, "Si_O_Si_bridges": 40, "oxygens_on_one_Si": 16, "O_O_bonds": 0}, "structure_from_the_learned_potentials": {"cell_angstrom": [10.5, 10.5, 28.0], "elements": "Si Si O O O Si O Si Si O O Si O O Si O O O O O O Si O O Si Si Si Si O O O Si O O O O Si O Si O O O O O Si O O O Si O O Si O Si O O Si O O O Si O Si O O O O O Si O Si O Hf O Hf O O O O O O O O O Hf Hf Hf Hf O O O O O O O Hf Hf Hf O O O O O Hf Hf O O O O Hf O Hf O O O Hf O Hf Hf O Hf O O Hf O O O O Hf Hf Hf O Hf O O O O O Hf O Hf O O O O O Lu O O Lu Lu O Lu O", "tags": "1101001110111000010010110100001001100010000000110111110001011111001110111111111111212121212221121122212222212222121221221212122121211121211112221111111111", "positions_angstrom": [[9.243, 5.653, 12.547], [5.741, 7.538, 9.554], [6.332, 1.3, 5.24], [2.163, 5.574, 10.052], [5.314, 8.679, 8.448], [4.929, 1.329, 6.094], [2.713, 10.405, 15.822], [8.156, 3.538, 10.564], [9.495, 0.468, 14.687], [9.841, 3.925, 6.968], [7.06, 1.666, 13.002], [4.374, 6.231, 15.449], [1.252, 3.671, 11.533], [1.359, 10.039, 5.487], [8.41, 9.022, 7.434], [3.289, 8.158, 5.667], [5.456, 6.79, 6.464], [8.279, 4.791, 11.585], [3.045, 9.826, 7.68], [9.927, 9.384, 7.006], [4.526, 6.58, 10.073], [8.284, 3.799, 7.429], [6.734, 2.82, 10.731], [0.58, 0.795, 14.492], [10.483, 0.13, 6.132], [9.37, 8.403, 12.985], [7.74, 1.018, 6.015], [6.879, 6.454, 7.158], [4.402, 2.863, 6.174], [0.426, 1.409, 7.002], [1.254, 1.188, 10.895], [3.821, 6.833, 6.446], [3.861, 0.31, 5.404], [8.94, 2.006, 14.509], [7.661, 4.2, 14.066], [8.003, 7.577, 6.83], [0.567, 2.962, 7.394], [3.082, 6.84, 7.925], [0.493, 2.519, 10.562], [7.867, 2.301, 7.001], [8.279, 9.181, 9.026], [9.19, 0.723, 5.261], [6.716, 6.516, 8.777], [3.444, 5.372, 5.82], [4.472, 10.071, 8.453], [1.948, 3.514, 6.819], [4.794, 5.018, 14.471], [4.171, 10.312, 9.974], [2.856, 9.693, 6.05], [8.464, 7.003, 13.098], [9.402, 2.549, 10.925], [3.448, 5.824, 9.116], [6.564, 8.19, 10.777], [7.406, 2.638, 14.219], [8.104, 3.951, 9.021], [0.556, 2.949, 9.012], [3.469, 4.04, 6.77], [2.484, 9.92, 13.164], [7.447, 10.14, 6.796], [5.74, 7.121, 15.7], [2.156, 0.381, 14.362], [4.717, 1.752, 11.932], [1.386, 5.315, 11.437], [2.209, 5.66, 12.795], [3.98, 4.497, 8.275], [5.157, 0.792, 7.628], [10.45, 6.052, 11.479], [6.994, 0.211, 10.909], [6.286, 1.536, 11.593], [7.414, 4.981, 6.733], [7.746, 9.305, 10.56], [9.055, 8.924, 11.468], [7.671, 6.962, 18.593], [6.011, 2.838, 19.049], [9.434, 8.922, 17.132], [5.578, 10.048, 15.019], [3.112, 1.77, 14.188], [6.265, 2.391, 15.336], [8.672, 7.007, 16.617], [0.32, 10.22, 18.0], [0.912, 2.632, 16.949], [2.228, 5.456, 18.722], [2.425, 9.594, 22.751], [6.754, 5.365, 17.815], [2.423, 2.91, 21.226], [2.382, 4.087, 17.174], [5.923, 8.159, 21.231], [5.742, 9.036, 16.657], [4.174, 6.756, 20.745], [5.121, 0.396, 17.413], [9.425, 9.591, 22.756], [7.673, 9.278, 20.938], [2.423, 1.534, 22.698], [9.532, 7.983, 19.027], [9.056, 0.088, 16.161], [4.176, 0.245, 22.323], [2.182, 9.361, 17.504], [7.898, 3.755, 18.464], [2.424, 6.785, 22.701], [0.674, 9.278, 20.935], [0.676, 6.757, 20.744], [3.983, 5.573, 16.935], [0.673, 4.028, 20.933], [5.924, 2.911, 21.226], [7.675, 0.244, 22.324], [2.421, 4.343, 22.752], [7.672, 6.758, 20.745], [2.457, 2.863, 19.058], [4.172, 1.507, 20.742], [7.674, 5.494, 22.324], [0.676, 1.506, 20.74], [9.424, 2.91, 21.225], [9.192, 5.39, 18.889], [5.925, 4.339, 22.755], [7.458, 8.919, 17.658], [4.173, 5.494, 22.326], [7.675, 1.506, 20.741], [1.217, 6.412, 14.696], [0.674, 5.494, 22.323], [9.424, 6.781, 22.698], [0.756, 1.567, 18.641], [4.174, 4.028, 20.937], [2.643, 0.411, 18.657], [9.424, 8.16, 21.23], [3.958, 8.33, 17.297], [4.177, 9.281, 20.934], [9.424, 1.53, 22.694], [2.285, 7.964, 19.092], [2.425, 8.161, 21.228], [4.271, 1.749, 18.639], [0.675, 0.245, 22.322], [0.771, 7.925, 16.795], [3.916, 6.79, 18.638], [9.501, 2.616, 19.076], [5.923, 9.588, 22.76], [8.935, 9.749, 13.798], [9.424, 4.341, 22.753], [0.261, 7.902, 13.692], [4.7, 1.239, 15.541], [10.117, 5.148, 13.876], [0.425, 6.412, 18.476], [5.925, 1.528, 22.693], [7.674, 4.028, 20.936], [5.921, 6.78, 22.7], [5.777, 7.618, 19.083], [2.034, 4.295, 15.05], [3.337, 3.895, 13.485], [3.868, 2.672, 16.868], [0.648, 5.389, 16.644], [10.24, 3.594, 15.437], [3.084, 0.487, 11.491], [3.058, 7.045, 14.993], [7.379, 5.558, 15.676], [8.498, 3.827, 16.606]]}, "structure_after_r2SCAN": {"cell_angstrom": [10.5, 10.5, 28.0], "elements": "Si Si O O O Si O Si Si O O Si O O Si O O O O O O Si O O Si Si Si Si O O O Si O O O O Si O Si O O O O O Si O O O Si O O Si O Si O O Si O O O Si O Si O O O O O Si O Si O Hf O Hf O O O O O O O O O Hf Hf Hf Hf O O O O O O O Hf Hf Hf O O O O O Hf Hf O O O O Hf O Hf O O O Hf O Hf Hf O Hf O O Hf O O O O Hf Hf Hf O Hf O O O O O Hf O Hf O O O O O Lu O O Lu Lu O Lu O", "tags": "1101001110111000010010110100001001100010000000110111110001011111001110111111111111212121212221121122212222212222121221221212122121211121211112221111111111", "positions_angstrom": [[9.106, 5.513, 12.485], [5.728, 7.526, 9.545], [6.332, 1.3, 5.24], [2.161, 5.543, 10.088], [5.314, 8.679, 8.448], [4.929, 1.329, 6.094], [2.404, 10.167, 15.852], [8.069, 3.418, 10.526], [9.246, 0.252, 14.721], [9.841, 3.925, 6.968], [6.961, 1.631, 12.919], [4.09, 6.006, 15.53], [1.254, 3.555, 11.513], [1.359, 10.039, 5.487], [8.41, 9.022, 7.434], [3.289, 8.158, 5.667], [5.456, 6.79, 6.464], [8.094, 4.602, 11.638], [3.045, 9.826, 7.68], [9.927, 9.384, 7.006], [4.505, 6.581, 10.065], [8.284, 3.799, 7.429], [6.642, 2.681, 10.596], [0.324, 0.573, 14.487], [10.483, 0.13, 6.132], [9.22, 8.27, 12.962], [7.74, 1.018, 6.015], [6.879, 6.454, 7.158], [4.402, 2.863, 6.174], [0.426, 1.409, 7.002], [1.189, 1.086, 10.868], [3.821, 6.833, 6.446], [3.861, 0.31, 5.404], [8.674, 1.787, 14.615], [7.506, 4.022, 14.218], [8.003, 7.577, 6.83], [0.567, 2.962, 7.394], [3.082, 6.84, 7.925], [0.453, 2.435, 10.531], [7.867, 2.301, 7.001], [8.279, 9.181, 9.026], [9.19, 0.723, 5.261], [6.716, 6.516, 8.777], [3.444, 5.372, 5.82], [4.472, 10.071, 8.453], [1.948, 3.514, 6.819], [4.511, 4.794, 14.552], [4.154, 10.326, 9.973], [2.856, 9.693, 6.05], [8.331, 6.877, 12.961], [9.359, 2.478, 10.888], [3.429, 5.815, 9.117], [6.554, 8.14, 10.78], [7.18, 2.464, 14.248], [8.104, 3.951, 9.021], [0.556, 2.949, 9.012], [3.469, 4.04, 6.77], [2.256, 9.705, 13.154], [7.447, 10.14, 6.796], [5.445, 6.902, 15.812], [1.894, 0.136, 14.368], [4.608, 1.657, 11.943], [1.309, 5.206, 11.415], [2.031, 5.534, 12.839], [3.98, 4.497, 8.275], [5.157, 0.792, 7.628], [10.325, 5.844, 11.406], [6.935, 0.136, 10.899], [6.169, 1.449, 11.527], [7.414, 4.981, 6.733], [7.725, 9.259, 10.551], [9.035, 8.869, 11.456], [7.353, 6.756, 18.688], [5.679, 2.621, 19.141], [9.12, 8.726, 17.238], [5.28, 9.819, 15.119], [2.872, 1.512, 14.189], [5.961, 2.153, 15.265], [8.359, 6.773, 16.738], [-0.011, 10.033, 18.102], [0.575, 2.446, 17.007], [1.895, 5.248, 18.756], [2.105, 9.363, 22.834], [6.432, 5.143, 17.95], [2.102, 2.679, 21.309], [2.067, 3.873, 17.206], [5.602, 7.928, 21.314], [5.418, 8.823, 16.764], [3.853, 6.524, 20.828], [4.805, 0.182, 17.5], [9.104, 9.359, 22.839], [7.352, 9.046, 21.022], [2.102, 1.303, 22.781], [9.212, 7.765, 19.129], [8.804, -0.16, 16.184], [3.855, 0.014, 22.406], [1.862, 9.157, 17.578], [7.598, 3.535, 18.57], [2.103, 6.553, 22.784], [0.353, 9.046, 21.018], [0.356, 6.526, 20.827], [3.686, 5.346, 17.009], [0.353, 3.796, 21.016], [5.603, 2.68, 21.309], [7.354, 0.012, 22.407], [2.101, 4.111, 22.835], [7.351, 6.526, 20.828], [2.142, 2.664, 19.127], [3.852, 1.275, 20.825], [7.353, 5.263, 22.407], [0.355, 1.274, 20.823], [9.103, 2.679, 21.308], [8.888, 5.169, 18.969], [5.604, 4.108, 22.838], [7.146, 8.712, 17.746], [3.853, 5.263, 22.409], [7.354, 1.275, 20.824], [0.983, 6.205, 14.673], [0.354, 5.262, 22.406], [9.104, 6.55, 22.781], [0.443, 1.378, 18.711], [3.853, 3.797, 21.02], [2.319, 0.215, 18.709], [9.103, 7.929, 21.313], [3.628, 8.112, 17.375], [3.856, 9.049, 21.017], [9.103, 1.299, 22.777], [1.972, 7.757, 19.176], [2.104, 7.929, 21.311], [3.951, 1.548, 18.707], [0.354, 0.014, 22.405], [0.439, 7.742, 16.92], [3.59, 6.576, 18.71], [9.19, 2.396, 19.173], [5.602, 9.357, 22.843], [8.677, 9.553, 13.812], [9.104, 4.109, 22.836], [0.076, 7.745, 13.72], [4.409, 1.018, 15.604], [9.929, 4.976, 13.824], [0.101, 6.201, 18.519], [5.604, 1.297, 22.776], [7.354, 3.797, 21.019], [5.6, 6.548, 22.784], [5.45, 7.423, 19.156], [1.748, 4.05, 15.062], [3.075, 3.663, 13.498], [3.561, 2.453, 16.923], [0.358, 5.202, 16.65], [9.919, 3.447, 15.474], [2.984, 0.336, 11.527], [2.789, 6.84, 15.084], [7.049, 5.322, 15.824], [8.189, 3.599, 16.725]]}, "run_times": ["melt and quench of 2 cells with the learned potential PET-MAD, 64 runs (154 atoms): 1,735 to 4,875 s each on 4 vCPUs (AMD EPYC, Intel Xeon).", "r²SCAN relaxation, 128 runs (154 atoms): 93 to 988 s each on 16 vCPUs (AMD EPYC, Intel Xeon).", "HSE06 single point, 4 runs (154 atoms): 385 to 633 s each on 16 vCPUs (AMD EPYC, Intel Xeon)."]}